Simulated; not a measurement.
{"formula": "CuAg2Au", "space_group": "I4/mmm", "property": "Bader charges", "method": {"name": "r²SCAN, with Bader's analysis of the density", "program": "our DFT code", "known_error": "In our tests on over 100 crystals, our DFT code's and VASP's mean charges of an element differed by 0.01 e in the median, and by about 0.3 e at most, in perchlorates, where our DFT code's match a calculation with all the electrons."}, "notes": ["A Bader charge is not an oxidation state: in a salt it's usually smaller, and in an alloy it also counts how the atoms share the space.", "Our own script averages the atoms' charges, and gives any maximum of the density on a bond between two like atoms of a non-metal or metalloid to those atoms.", "Electrons between the atoms, as in an electride, count as an atom's unless the density has a maximum there.", "The values leave out spin–orbit coupling."], "structure": {"cell": {"a": 4.081, "c": 15.264}, "sites": [["Cu", "4d", 0, 0.5, 0.25], ["Ag", "4c", 0, 0.5, 0], ["Ag", "4e", 0, 0, 0.1348], ["Au", "4e", 0, 0, 0.3621]], "relaxed_in": "r²SCAN", "starting_structure": "a calculated one from the Alexandria database"}, "values": {"mean_charges_e": {"Cu": 0.27, "Ag": 0.09, "Au": -0.45}, "mean_basin_volumes_Å3": {"Cu": 11.6, "Ag": 16.2, "Au": 19.5}}, "ground_state": {"method": "r²SCAN", "program": "our DFT code", "energy_above_hull_meV_per_atom": 27, "magnetic_order": "none"}, "run_times": {"this_property": ["Our DFT code, r²SCAN single point with Bader charges (8 atoms, 800 k-points): 29 s on 4 vCPUs (AMD EPYC)."]}}